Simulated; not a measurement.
{"formula": "HgSn4Br8", "space_group": "C2/m", "property": "orbital make-up of the electronic states", "method": {"name": "r²SCAN+rVV10, with Löwdin's projections of the states", "program": "our DFT code", "known_error": "In our tests on 61 crystals, our DFT code and VASP agreed within 0.05 eV on a centre and 1 point on a share nine times in ten, but another choice of orbitals often changes a share by 10 to 60% of itself, and typically moves a centre by 0.1 eV, or by 0.3 for an early metal's d and 0.7 for a metal's p."}, "notes": ["Our DFT code projects the states on free atoms' orbitals, made orthogonal by Löwdin's method, and our own script averages over energy, so counts and shares are approximate.", "A shell's centre is the mean energy of the middle 80% of its filled states, over all its element's atoms, and its marks are the means around their 10% and 90% points. Its count includes its share of the bonds, so a formally empty shell has one too.", "Energies are from the valence-band top, and states are counted down to −17 eV. A shell may have gaps between its marks, so its centre is a mean and needn't be a level. Weight in a distant band can pull a mark far out, and the centre too.", "The shares of the highest filled and the lowest empty state are means over any states that are degenerate with them. Those within 0.3 eV can differ, since a flatter band nearby can outweigh that state.", "The rest of the states lies in shells that aren't named, such as most elements' outer s, or in no orbital, as between the atoms. Most metals' empty p shells aren't projected on, so their neighbours' counts and shares take in part of that weight.", "These states are calculated without spin–orbit coupling, which would split Br 4p, Hg 5d and Sn 5p.", "The remaining notes are on the crystal's structure and ground state.", "The gap of a halide in r²SCAN+rVV10 is typically 25 to 35% too narrow, by our tests."], "caution": "The crystal's structure or ground state is in some doubt; see the notes after the results.", "structure": {"cell": {"a": 19.804, "b": 4.254, "c": 12.074, "beta": 118.66}, "sites": [["Hg", "2a", 0, 0, 0], ["Sn", "4i", 0.1331, 0, 0.3857], ["Sn", "4i", 0.3146, 0, 0.1858], ["Br", "4i", 0.0768, 0, 0.7505], ["Br", "4i", 0.3163, 0, 0.9604], ["Br", "4i", 0.2541, 0, 0.6295], ["Br", "4i", 0.4172, 0, 0.52]], "relaxed_in": "r²SCAN+rVV10", "starting_structure": "a calculated one from the Alexandria database"}, "values": {"filled_shells": {"Hg 5d": {"electrons_per_atom": 10.0, "centre_eV": -4.14, "lower_mark_eV": -4.2, "upper_mark_eV": -4.1}, "Sn 5s": {"electrons_per_atom": 1.9, "centre_eV": -4.89, "lower_mark_eV": -7.4, "upper_mark_eV": -0.3}, "Sn 5p": {"electrons_per_atom": 1.5, "centre_eV": null, "lower_mark_eV": null, "upper_mark_eV": -1.1}, "Br 4p": {"electrons_per_atom": 5.3, "centre_eV": -2.14, "lower_mark_eV": -4.3, "upper_mark_eV": -0.6}}, "shares_within_0.3_eV_of_the_valence_band_top_percent": {"Br 4p": 56, "Sn 5s": 21, "Sn 5p": 5, "the rest": 18}, "shares_within_0.3_eV_of_the_conduction_band_bottom_percent": {"Sn 5p": 68, "Br 4p": 13, "Sn 5s": 4, "the rest": 15}, "shares_of_the_highest_filled_state_percent": {"Br 4p": 66, "Sn 5s": 26, "Sn 5p": 7, "the rest": 1}, "shares_of_the_lowest_empty_state_percent": {"Sn 5p": 70, "Br 4p": 12, "Sn 5s": 4, "the rest": 14}}, "ground_state": {"method": "r²SCAN+rVV10", "program": "our DFT code", "energy_above_hull_meV_per_atom": 65, "magnetic_order": "none"}, "notes_on_the_results": {"notes": ["Part of Sn 5p lies far down, among the s bands, which pull its lower mark down to −13.7 eV, and can pull its centre too, which comes out at −3.84 eV, so neither is given as a value.", "The remaining notes are on the crystal's structure and ground state.", "The crystal's relaxation moved far from the starting structure."]}, "run_times": {"this_property": ["Our DFT code, r²SCAN+rVV10 single point with density of states (13 atoms, 6×6×6 k-mesh, 14×14×14 k-mesh for the density of states): 4.1 min on 16 vCPUs (Intel Xeon)."]}}